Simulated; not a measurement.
{"formula": "Ca4NiZn", "space_group": "C2/c", "property": "relaxed structure and formation energy", "method": {"name": "r²SCAN", "program": "dft", "known_error": "On magnetic metals in our tests, it missed measured formation enthalpies by 0.08 eV per atom and volumes by 2% on average. Its competing phases and elements may have used any of our builds. Put on one zero, their energies agreed within 0.13 meV per atom in nine of ten, but about one magnetic run in fifty ended in another state."}, "notes": ["A learned potential took the relaxation's first steps, and DFT finished it. No distortion of lower symmetry was looked for, except any that an order of spins or orbitals brings, so the crystal may be unstable against one.", "The hull is built from a list of measured and predicted phases of these elements, in the same method. Most of those were relaxed by a learned potential and then loosely by DFT, which in a few left the potential's cell as it was.", "In our tests the cohesive energies of 22 transition metals missed by 0.4 eV per atom on average, and a compound carries its elements' errors in proportion.", "The states at the Fermi level are averaged over about 0.1 eV.", "A label such as Ca1 counts that element's sites, in the structure's order.", "The formation energy is relative to fcc Ca, ferromagnetic fcc Ni and hcp Zn.", "Our list of phases has no other structure of this formula, so none was compared."], "caution": "Some of these results are doubtful; see the notes after them.", "structure": {"cell": {"a": 9.286, "b": 13.657, "c": 6.452, "beta": 120.87}, "sites": [["Ca", "8f", 0.1192, 0.1743, 0.0881], ["Ca", "8f", 0.2095, 0.4373, 0.2905], ["Ni", "4e", 0, 0.0011, 0.25], ["Zn", "4e", 0, 0.6339, 0.25]], "relaxed_in": "r²SCAN", "before_relaxation": {"source": "a calculated one from the Alexandria database", "space_group": "C2/c", "cell": {"a": 9.322, "b": 13.691, "c": 6.452, "beta": 120.46}, "sites": [["Ca", "8f", 0.1181, 0.1735, 0.0861], ["Ca", "8f", 0.2106, 0.4364, 0.2922], ["Ni", "4e", 0, 0.0013, 0.25], ["Zn", "4e", 0, 0.6342, 0.25]]}}, "values": {"formation_energy_eV_per_atom": -0.062, "energy_above_hull_meV_per_atom": 67, "cohesive_energy_eV_per_atom": 2.47, "band_gap_eV": 0.0, "states_at_fermi_level_per_eV_per_atom": 0.6, "unenhanced_sommerfeld_coefficient_mJ_per_K2_per_mol_of_atoms": 1.42, "density_g_per_cm3": 2.69, "volume_Å3_per_atom": 29.26, "magnetic_order": "ferromagnetic", "kind_of_order_is_decided_in_this_method": false, "net_moment_μB_per_formula_unit": 0.24, "dimensions_of_bonding": 3, "is_polar": false, "nearest_neighbours_Å": {"Ca–Ni": 2.93, "Ca–Zn": 3.15}, "neighbours": {"Ca1": "2 Ni at 3.02 and 3.04 Å, 2 Zn at 3.18 and 3.22 Å and 8 Ca at 3.51 to 3.85 Å", "Ca2": "2 Ni at 2.93 and 2.97 Å, 2 Zn at 3.15 and 3.25 Å and 8 Ca at 3.51 to 3.85 Å", "Ni": "8 Ca at 2.93 to 3.04 Å and 2 Ni at 3.23 Å", "Zn": "8 Ca at 3.15 to 3.25 Å"}, "lowest_mixture_of_other_formulas": [{"formula": "Ca8Ni3Zn", "space_group": "Cm", "share_of_atoms": 0.667, "formation_energy_eV_per_atom": -0.108, "structure_is_from": "our own calculations"}, {"formula": "Ca2Zn", "space_group": "I4/mmm", "share_of_atoms": 0.333, "formation_energy_eV_per_atom": -0.171, "structure_is_by_analogy": true}], "energy_above_that_mixture_meV_per_atom": 67}, "notes_on_the_results": {"notes": ["The magnetic order is undecided, since the lowest states are too close to rank with confidence. DFT often gives a metal weak moments that the real one lacks, so this one's may not be real."]}, "run_times": {"relaxation_and_ground_state": ["The learned potential PET-OMat, first guess at the structure, which DFT may not use (12 atoms): 8 s on 4 vCPUs (Intel Xeon).", "r²SCAN single point, 2 runs (12 atoms): 20 s (96 k-points, light settings) and 40 s (36 k-points, spin-polarised) on 4 vCPUs (AMD EPYC).", "r²SCAN single point, 14 runs (spin-polarised): from 17 s (12 atoms, 96 k-points, light settings) to 6.5 min (24 atoms, 144 k-points) on 16 vCPUs (AMD EPYC), summing to 19 min.", "r²SCAN relaxation (12 atoms, 120 k-points, spin-polarised, 5 steps): 53 s on 16 vCPUs (AMD EPYC).", "r²SCAN single point with band energies (12 atoms, 288 k-points, bands at 186 k-points, spin-polarised): 98 s on 16 vCPUs (AMD EPYC).", "Together these used 5.8 vCPU-hours."]}}